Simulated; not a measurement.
{"material": "amorphous SiO₂/largely crystalline HfO₂ with an oxide layer of 75% Na and 25% Ti", "family": "dipole layers between amorphous silica and largely crystalline hafnia", "design": {"dopant": "Ti", "codopant": "Na", "share": 75}, "added_cations_1e14_per_cm2": {"Na": 5.44, "Ti": 1.81}, "method": "Learned potentials made this structure. NEP89 quenched the two films, and PET-MAD relaxed them, and then, with every mass set to 25 u, melted the middle of the stack at 5000 K, held it at 3200 K for 4.5 ps, cooled it to 1400 K in 9 ps and then to 100 K, and relaxed it. r²SCAN at 500 eV (PAW, Γ point, dipole correction) then relaxed it for up to 12 steps, towards 0.12 eV/Å. Atoms tagged 0 stayed where the potentials put them, and those tagged 2 moved as one body. The undoped stacks' and crystalline oxides' values were calculated beforehand in the DFT code, with the same PAW files. A threshold shift is the vacuum step of a blank, which is the same stack with a layer of HfO₂, less this stack's.", "check_against_measurements": "This method missed its check: for six elements, differences between mean shifts were 0.32 V off, where 0.25 was allowed and predicting no change gives 0.44. That supports a large change's direction, and not its size. The other quantities are unchecked. No measured shift was compared for Na. Measured with Ti alone, in other stacks: about +0.25 V for 1 nm of its oxide (Maeng et al., Applied Physics Letters 96, 082905, 2010).", "limits": "There is no silicon channel, gate metal or fixed charge, and the layer was put at the interface by hand. The potentials have no explicit long-range electrostatics. PET-MAD's energies favour large dipoles more than r²SCAN's do, so it probably exaggerates differences between layers. The slab's free faces can set its gap. The melt's height is fixed by an assumed volume for each oxide, which the added thickness mostly repeats.", "note": "This is one small glass. Its step scatters from glass to glass by 0.6 to 1.2 V, depending on the layer, so only the mean of many is a prediction. A state's shares are as the DFT code divides it among the atoms, and another division would give other shares.", "zero_of_the_shifts": "The blank only adds HfO₂ to HfO₂, which should shift nothing, yet its vacuum step lies 0.26 ± 0.05 V from that of the stack with no layer, for an unknown cause. So the zero of these shifts is unsure by about that much, and those from the blank were mostly more negative than the measured ones.", "threshold_shift_of_all_cells_V": {"mean": -1.309, "standard_error": 0.075, "cells": 128, "mean_from_the_stack_with_no_layer": -1.045}, "r2SCAN": {"vacuum_step_hafnia_less_silica_eV": 0.025, "slab_gap_eV": 3.061, "highest_filled_state_shares": {"Si": 0.0, "O": 0.94, "Hf": 0.05, "Ti": 0.0, "Na": 0.01}, "lowest_empty_state_shares": {"Si": 0.02, "O": 0.28, "Hf": 0.03, "Ti": 0.66, "Na": 0.01}, "threshold_shift_V": -2.107, "largest_force_left_eV_per_angstrom": 0.096, "dopants": {"Na": {"effective_coordination_number": 4.39, "oxygen_bond_angstrom": 2.446, "share_of_its_oxygens_on_Si": 0.39, "share_of_its_oxygens_on_Hf": 0.68}, "Ti": {"effective_coordination_number": 3.9, "oxygen_bond_angstrom": 1.828, "share_of_its_oxygens_on_Si": 0.38, "share_of_its_oxygens_on_Hf": 0.62}}, "Si_O_Si_bridges": 43, "oxygens_on_one_Si": 10, "O_O_bonds": 0}, "structure_from_the_learned_potentials": {"cell_angstrom": [10.5, 10.5, 28.0], "elements": "Si Si Si O O Si O Si O O O O O Si O Si O Si O O O Si O O Si O O O O O Si Si Si O Si Si O Si O O O O Si O Si O O O O O Si Si O O O Si Si O O O Si O O Si O O O O O O O O Hf O O O Hf O O O O O O O O O O O Hf Hf O O O O Hf O Hf Hf Hf Hf Hf O O O O Hf O Hf O Hf Hf O O O O Hf O O Hf O Hf Hf Hf O O Hf Hf O Hf Hf O O O O Hf O O O O O O O O O O O Ti Ti Na Na Na O O Na O O O Na Na", "tags": "100000100111101010100010000011111100110000011010001111111110111101101000122212212212222111111221112121211212122211211122211221112212212111221221111111111111111", "positions_angstrom": [[4.889, 5.809, 13.196], [4.351, 6.326, 8.63], [2.448, 8.462, 7.781], [2.838, 4.144, 5.941], [7.627, 9.33, 5.083], [5.653, 1.527, 7.531], [5.255, 0.691, 8.831], [7.677, 0.293, 5.778], [6.146, 0.677, 6.211], [3.529, 5.043, 12.388], [8.604, 7.182, 12.079], [4.052, 6.018, 10.177], [3.896, 6.884, 13.874], [7.079, 5.138, 5.884], [8.094, 10.155, 11.357], [1.261, 4.443, 6.191], [2.078, 4.355, 10.142], [0.442, 7.311, 6.132], [4.702, 9.341, 10.598], [1.574, 8.473, 6.398], [0.241, 3.421, 5.39], [9.214, 2.897, 5.706], [8.24, 4.627, 11.689], [8.537, 1.519, 5.047], [8.112, 7.9, 5.714], [5.745, 7.101, 8.472], [7.882, 7.853, 7.334], [10.353, 6.924, 7.583], [10.123, 3.733, 10.147], [0.231, 10.38, 11.256], [0.058, 7.598, 9.071], [9.421, 10.169, 10.386], [7.589, 6.11, 11.432], [0.241, 6.195, 9.86], [7.291, 6.694, 8.324], [4.309, 4.074, 6.62], [6.213, 9.536, 12.99], [7.685, 10.243, 12.914], [3.362, 9.729, 8.129], [4.557, 2.524, 6.932], [8.149, 4.062, 5.322], [8.451, 0.153, 7.196], [8.473, 1.536, 8.064], [9.497, 8.728, 9.573], [4.056, 10.329, 9.458], [7.405, 5.312, 7.475], [1.468, 8.39, 9.064], [3.285, 7.091, 7.696], [7.002, 2.208, 8.134], [9.685, 7.836, 5.279], [4.865, 9.929, 12.15], [9.802, 4.055, 11.731], [7.754, 6.417, 9.833], [5.569, 4.847, 14.28], [9.69, 2.673, 12.585], [8.81, 2.369, 13.942], [3.557, 1.769, 11.47], [9.049, 1.008, 9.484], [8.399, 3.752, 14.608], [4.376, 4.826, 8.054], [3.49, 4.628, 10.803], [6.058, 6.148, 12.042], [4.212, 3.169, 10.836], [0.695, 4.691, 9.388], [0.984, 4.418, 7.811], [3.03, 0.828, 10.216], [2.421, 1.664, 12.573], [9.368, 2.627, 7.304], [7.65, 1.309, 13.388], [7.318, 6.586, 5.149], [1.026, 5.926, 5.553], [5.529, 4.662, 5.694], [0.693, 3.125, 18.773], [3.825, 6.43, 21.13], [6.312, 1.184, 22.89], [3.825, 9.93, 21.132], [6.832, 3.253, 18.843], [6.354, 6.43, 20.933], [1.107, 6.426, 20.954], [5.187, 4.517, 19.32], [6.311, 4.681, 22.887], [3.513, 1.176, 22.95], [4.964, 1.124, 19.36], [8.752, 8.178, 22.953], [1.067, 4.677, 22.91], [6.312, 8.187, 22.883], [9.081, 2.923, 21.138], [1.94, 5.027, 14.947], [4.027, 9.968, 18.746], [1.586, 9.898, 12.657], [2.435, 0.659, 18.322], [6.404, 3.553, 16.934], [0.798, 6.446, 17.472], [6.354, 9.937, 20.929], [2.364, 6.427, 22.533], [7.607, 1.387, 18.623], [2.186, 6.394, 18.947], [9.087, 6.495, 18.583], [10.199, 1.175, 21.433], [1.805, 6.19, 13.284], [7.605, 9.928, 22.518], [10.233, 8.136, 19.328], [1.108, 9.928, 20.952], [7.692, 6.787, 14.564], [7.604, 5.138, 18.935], [2.363, 2.926, 22.533], [1.427, 7.934, 12.456], [10.196, 4.675, 21.436], [8.141, 9.926, 16.471], [7.605, 6.428, 22.52], [2.364, 9.927, 22.534], [9.081, 9.926, 21.136], [5.035, 8.24, 19.385], [8.883, 5.68, 16.695], [6.356, 2.926, 20.93], [0.26, 5.189, 16.059], [10.115, 4.695, 19.321], [7.594, 7.869, 18.541], [7.604, 2.924, 22.519], [3.512, 8.177, 22.949], [4.943, 4.68, 21.414], [0.863, 9.938, 18.806], [5.8, 6.449, 18.659], [1.109, 2.921, 20.951], [3.827, 2.928, 21.134], [7.177, 9.997, 18.216], [7.092, 4.97, 15.705], [0.09, 6.776, 14.545], [4.942, 8.181, 21.412], [4.944, 1.18, 21.413], [5.428, 9.862, 17.313], [1.068, 8.179, 22.91], [8.751, 4.674, 22.951], [3.822, 6.38, 17.987], [10.197, 8.178, 21.435], [2.396, 8.564, 18.737], [10.459, 1.234, 19.311], [0.237, 9.822, 16.918], [1.068, 1.179, 22.91], [8.754, 1.174, 22.952], [2.239, 4.349, 18.881], [9.082, 6.427, 21.141], [3.511, 4.679, 22.948], [0.769, 9.89, 14.401], [8.699, 9.41, 13.893], [0.489, 3.373, 16.809], [9.706, 10.295, 15.546], [9.03, 7.494, 13.807], [1.711, 8.369, 15.979], [3.774, 2.808, 18.589], [3.983, 5.428, 15.981], [6.08, 6.375, 16.699], [4.996, 1.063, 11.913], [6.117, 8.391, 15.511], [0.443, 4.972, 12.399], [9.732, 1.536, 14.982], [3.563, 9.626, 12.982], [6.821, 2.238, 10.944], [1.455, 2.495, 14.481]]}, "structure_after_r2SCAN": {"cell_angstrom": [10.5, 10.5, 28.0], "elements": "Si Si Si O O Si O Si O O O O O Si O Si O Si O O O Si O O Si O O O O O Si Si Si O Si Si O Si O O O O Si O Si O O O O O Si Si O O O Si Si O O O Si O O Si O O O O O O O O Hf O O O Hf O O O O O O O O O O O Hf Hf O O O O Hf O Hf Hf Hf Hf Hf O O O O Hf O Hf O Hf Hf O O O O Hf O O Hf O Hf Hf Hf O O Hf Hf O Hf Hf O O O O Hf O O O O O O O O O O O Ti Ti Na Na Na O O Na O O O Na Na", "tags": "100000100111101010100010000011111100110000011010001111111110111101101000122212212212222111111221112121211212122211211122211221112212212111221221111111111111111", "positions_angstrom": [[4.84, 5.875, 13.177], [4.351, 6.326, 8.63], [2.448, 8.462, 7.781], [2.838, 4.144, 5.941], [7.627, 9.33, 5.083], [5.653, 1.527, 7.531], [5.255, 0.675, 8.815], [7.677, 0.293, 5.778], [6.146, 0.677, 6.211], [3.511, 5.044, 12.391], [8.564, 7.27, 12.05], [4.006, 6.03, 10.168], [3.818, 6.967, 13.772], [7.079, 5.138, 5.884], [8.09, 10.189, 11.368], [1.261, 4.443, 6.191], [2.059, 4.334, 10.146], [0.442, 7.311, 6.132], [4.633, 9.369, 10.617], [1.574, 8.473, 6.398], [0.241, 3.421, 5.39], [9.214, 2.897, 5.706], [8.204, 4.686, 11.689], [8.537, 1.519, 5.047], [8.112, 7.9, 5.714], [5.745, 7.101, 8.472], [7.882, 7.853, 7.334], [10.353, 6.924, 7.583], [10.079, 3.769, 10.136], [0.221, 10.417, 11.25], [0.054, 7.612, 9.077], [9.41, 10.191, 10.394], [7.562, 6.169, 11.436], [0.257, 6.21, 9.856], [7.291, 6.694, 8.324], [4.309, 4.074, 6.62], [6.175, 9.582, 12.967], [7.638, 10.306, 12.911], [3.362, 9.729, 8.129], [4.557, 2.524, 6.932], [8.149, 4.062, 5.322], [8.451, 0.153, 7.196], [8.473, 1.536, 8.064], [9.495, 8.747, 9.574], [4.035, 10.356, 9.456], [7.405, 5.312, 7.475], [1.466, 8.397, 9.056], [3.285, 7.091, 7.696], [7.002, 2.208, 8.134], [9.685, 7.836, 5.279], [4.807, 9.967, 12.168], [9.76, 4.098, 11.721], [7.751, 6.426, 9.827], [5.524, 4.985, 14.312], [9.591, 2.712, 12.551], [8.727, 2.452, 13.93], [3.522, 1.812, 11.444], [9.066, 1.011, 9.468], [8.261, 3.836, 14.545], [4.376, 4.826, 8.054], [3.462, 4.641, 10.812], [6.022, 6.189, 12.016], [4.219, 3.202, 10.821], [0.682, 4.696, 9.39], [0.984, 4.418, 7.811], [3.018, 0.897, 10.163], [2.379, 1.735, 12.538], [9.368, 2.627, 7.304], [7.567, 1.377, 13.375], [7.318, 6.586, 5.149], [1.026, 5.926, 5.553], [5.529, 4.662, 5.694], [0.721, 3.367, 18.78], [3.854, 6.692, 21.128], [6.342, 1.445, 22.887], [3.854, 10.191, 21.129], [6.867, 3.496, 18.863], [6.384, 6.692, 20.93], [1.137, 6.688, 20.951], [5.21, 4.771, 19.312], [6.341, 4.943, 22.884], [3.542, 1.438, 22.948], [4.997, 1.356, 19.344], [8.781, 8.44, 22.95], [1.096, 4.938, 22.907], [6.342, 8.448, 22.88], [9.111, 3.185, 21.136], [1.943, 5.15, 14.953], [4.011, 10.225, 18.729], [1.534, 9.962, 12.693], [2.426, 0.917, 18.296], [6.405, 3.732, 16.957], [0.828, 6.713, 17.442], [6.383, 10.199, 20.926], [2.393, 6.689, 22.53], [7.62, 1.618, 18.648], [2.186, 6.654, 18.959], [9.096, 6.741, 18.576], [10.229, 1.436, 21.43], [1.763, 6.259, 13.278], [7.634, 10.19, 22.515], [10.249, 8.38, 19.324], [1.138, 10.19, 20.95], [7.695, 6.893, 14.528], [7.628, 5.382, 18.932], [2.393, 3.187, 22.53], [1.373, 8.008, 12.45], [10.226, 4.936, 21.433], [8.094, 10.124, 16.536], [7.634, 6.689, 22.517], [2.393, 10.189, 22.531], [9.111, 10.188, 21.134], [5.093, 8.532, 19.368], [8.893, 5.857, 16.683], [6.386, 3.188, 20.928], [0.283, 5.392, 16.1], [10.156, 4.955, 19.309], [7.596, 8.095, 18.504], [7.634, 3.186, 22.516], [3.541, 8.439, 22.947], [4.972, 4.941, 21.411], [0.86, 10.197, 18.812], [5.812, 6.702, 18.652], [1.138, 3.183, 20.948], [3.857, 3.19, 21.132], [7.1, 10.243, 18.311], [7.08, 5.118, 15.721], [0.065, 6.834, 14.504], [4.972, 8.443, 21.409], [4.974, 1.441, 21.41], [5.407, 10.116, 17.295], [1.097, 8.44, 22.908], [8.78, 4.936, 22.948], [3.826, 6.674, 18.004], [10.227, 8.439, 21.432], [2.398, 8.815, 18.763], [10.476, 1.486, 19.315], [0.226, 10.021, 16.932], [1.098, 1.441, 22.907], [8.784, 1.436, 22.949], [2.259, 4.602, 18.847], [9.111, 6.688, 21.138], [3.54, 4.94, 22.945], [0.679, 9.944, 14.405], [8.616, 9.502, 13.94], [0.454, 3.565, 16.825], [9.634, 10.435, 15.598], [9.031, 7.6, 13.77], [1.741, 8.571, 16.067], [3.812, 3.077, 18.617], [3.967, 5.675, 16.01], [6.081, 6.554, 16.688], [4.948, 1.095, 11.903], [6.312, 8.615, 15.63], [0.41, 4.998, 12.391], [9.68, 1.664, 14.972], [3.515, 9.701, 13.025], [6.757, 2.464, 11.198], [1.466, 2.659, 14.526]]}, "run_times": ["melt and quench of 2 cells with the learned potential PET-MAD, 64 runs (159 atoms): 2,550 to 6,234 s each on 4 vCPUs (AMD EPYC, Intel Xeon).", "r²SCAN relaxation, 128 runs (159 atoms): 99 to 938 s each on 16 vCPUs (AMD EPYC, Intel Xeon).", "HSE06 single point, 4 runs (159 atoms): 542 to 815 s each on 16 vCPUs (AMD EPYC, Intel Xeon)."]}